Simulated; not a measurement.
{"formula": "La2Co3RhAs4", "space_group": "P-4m2", "property": "plasma frequency and Fermi velocity", "method": {"name": "r²SCAN", "program": "The DFT code and BoltzTraP2 26.3.1", "known_error": "In our tests on 28 metals, its plasma frequencies missed the measured ones by 13% in the median and were mostly too high, most of all in the magnets Fe and FeSn, at 1.7 and 2.6 times the measured."}, "notes": ["BoltzTraP2 interpolated the bands from 525 irreducible k-points. The sums over the Fermi surface are at 300 K, without spin–orbit coupling. The plasma frequency is Drude's, unscreened. All electrons are taken to have one mean free path λ, which isn't calculated. Correlations that make electrons heavier are left out.", "These are the figures of the magnetic order that is given, and can change much with that order.", "The remaining notes are on the crystal's structure and ground state.", "r²SCAN puts the magnetic metals Cr, Fe and Co too low in energy beside many of their compounds, so one that has been made can seem unstable, most of all where that element is among its competing phases.", "r²SCAN can give a metal moments that are too large, or that the real one lacks, and can choose the wrong order."], "structure": {"cell": {"a": 4.245, "c": 9.517}, "sites": [["La", "2g", 0, 0.5, 0.2565], ["Co", "1a", 0, 0, 0], ["Co", "2g", 0, 0.5, 0.6082], ["Rh", "1b", 0.5, 0.5, 0], ["As", "1c", 0.5, 0.5, 0.5], ["As", "1d", 0, 0, 0.5], ["As", "2g", 0, 0.5, 0.861]], "relaxed_in": "r²SCAN", "starting_structure": "a calculated one from the Alexandria database"}, "values": {"plasma_frequency_eV": 2.41, "rms_fermi_velocity_1e5_m_per_s": 2.94, "resistivity_times_mean_free_path_1e-16_ohm_m2": 28.6, "lowest_plasma_frequency_eV": 1.83, "highest_plasma_frequency_eV": 2.65, "resistivity_times_mean_free_path_along_best_axis_1e-16_ohm_m2": 24.3, "resistivity_times_mean_free_path_along_worst_axis_1e-16_ohm_m2": 43.9}, "ground_state": {"method": "r²SCAN", "program": "dft", "energy_above_hull_meV_per_atom": 72, "magnetic_order": "antiferromagnetic"}, "notes_on_the_results": {"notes": ["The plasma frequency is 2.65 eV in the ab plane and 1.83 along c, with a root mean square of 2.41. On their own k-mesh, these sums have 0.44 states per eV and atom at the Fermi level.", "The resistivity times λ is 24.3 × 10⁻¹⁶ Ω m² in the ab plane and 43.9 along c, with a harmonic mean of 28.6."]}, "run_times": {"this_property": ["r²SCAN single point with band energies, 8 runs (20 atoms, 256 k-points, spin-polarised): from 63 s (bands at 30 k-points) to 4.4 min (bands at 320 k-points) on 16 vCPUs (AMD EPYC), summing to 24 min.", "BoltzTraP2, band interpolation and Boltzmann transport, 4 runs (20 atoms, 16 bands): from 3 s (30 irreducible k-points) to 5 s (525 irreducible k-points) on 4 vCPUs (AMD EPYC), summing to 15 s.", "Together these used 6.3 vCPU-hours."]}}